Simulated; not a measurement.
{"material": "amorphous P₂Si₂O₉ on Ge", "family": "amorphous insulators on silicon, germanium and other cubic channels", "design": {"channel": "Ge", "host": "Si", "guest": "P", "share": 0.5, "nitrogen": 0}, "what": "one cell of amorphous P₂Si₂O₉", "formula": "O81P18Si18", "method": "Quenched from the melt with the learned potential PET-MAD, which also gave the vibrations, and relaxed with its cell in r²SCAN (our DFT code). The gap with vibrations is from one snapshot, so its difference from the gap at rest is noisy. A gap is at Γ. It passes over one filled level for every 20 anions, and up to as many empty ones that are spread over fewer than ten atoms. The optical permittivity is from r²SCAN in VASP.", "check_against_measurements": {"summary": "This method failed its check, against internal photoemission from one group on 12 channels and photoemission from seven groups on silicon. Between channels, a change in the insulator's conduction edge over the channel's valence edge was 0.68 eV off (root mean square), where 0.5 was allowed and predicting no change gives 0.70. A change of insulator was 0.69 eV off for electrons, against 0.64, and 0.87 for holes, against 0.92. Without silica, both were about twice as far off as predicting no change. Against internal photoemission, the conduction edges of insulators other than silica lay 0.5 eV too low on silicon, on average, and 0.5 eV too high on germanium. Barriers for holes were 0.7 eV too high on average, and Al₂O₃'s and HfO₂'s on silicon 0.9 to 2.3 eV too high. Nine of the alloy channels weren't compared, SiGe among them. The channel's gap, which the barrier for electrons subtracts, is unchecked, as are the density, the permittivity and the bonds.", "properties": {}}, "caveats": ["By our own rule, a cell is partly crystallised if its cations' strongest Bragg peak is over half a perfect crystal's. Glassy ones have 0.15 to 0.4 of it, and some lie between.", "The hybrid's gaps of these glasses can miss those of real films by about 2 eV either way. Silica's is 9.9 eV against a measured 8.9 (Afanas'ev and Stesmans, 2000)."], "quench_ps": 13.8, "partly_crystallised": false, "density_g_cm3": 2.17, "optical_permittivity_zz": 2.093, "gap_ev": {"r2scan": 5.349, "hse06": 6.455, "dielectric_dependent_pbe0": 9.633, "dielectric_dependent_pbe0_with_vibrations": 9.482}, "cations": {"P": {"anions_around": 4.0, "median_bond_angstrom": 1.566}, "Si": {"anions_around": 4.056, "median_bond_angstrom": 1.627}}, "largest_force_left_ev_angstrom": 0.06, "structure_from_learned_potential": {"lattice_angstrom": [[12.143, 0.0, 0.0], [0.0, 12.143, 0.0], [0.0, 0.0, 12.143]], "sites_fractional": [["P", 0.8353, 0.2096, 0.4839], ["O", 0.4244, 0.6992, 0.7131], ["P", 0.3567, 0.5823, 0.9305], ["O", 0.045, 0.992, 0.3602], ["O", 0.8696, 0.6572, 0.3391], ["O", 0.3079, 0.72, 0.5346], ["O", 0.5591, 0.4239, 0.2461], ["Si", 0.8916, 0.3099, 0.873], ["O", 0.9579, 0.3577, 0.3369], ["P", 0.2562, 0.0691, 0.1609], ["O", 0.4528, 0.3026, 0.3642], ["O", 0.5377, 0.2333, 0.5317], ["O", 0.7709, 0.3283, 0.8147], ["O", 0.7246, 0.6224, 0.9293], ["Si", 0.6408, 0.8632, 0.9194], ["O", 0.8695, 0.0452, 0.2542], ["O", 0.239, 0.6343, 0.9045], ["O", 0.3371, 0.3346, 0.7036], ["O", 0.3841, 0.2831, 0.9394], ["O", 0.8133, 0.2697, 0.1904], ["O", 0.8887, 0.2643, 0.5818], ["O", 0.5021, 0.2344, 0.1719], ["O", 0.108, 0.3742, 0.1909], ["O", 0.7799, 0.6556, 0.1389], ["O", 0.9602, 0.4232, 0.8891], ["P", 0.1018, 0.5028, 0.1595], ["O", 0.8322, 0.6415, 0.7488], ["O", 0.3046, 0.0996, 0.8716], ["P", 0.3666, 0.1681, 0.9634], ["Si", 0.6062, 0.1159, 0.9732], ["O", 0.96, 0.9395, 0.747], ["O", 0.0084, 0.5567, 0.227], ["Si", 0.3349, 0.5188, 0.1756], ["O", 0.4442, 0.092, 0.4158], ["O", 0.2881, 0.8979, 0.9277], ["O", 0.5749, 0.0243, 0.591], ["Si", 0.8338, 0.3534, 0.2936], ["Si", 0.0074, 0.259, 0.6658], ["O", 0.3615, 0.3887, 0.2043], ["O", 0.5778, 0.3752, 0.7543], ["O", 0.0976, 0.5168, 0.0408], ["P", 0.2922, 0.433, 0.7523], ["P", 0.9648, 0.0813, 0.3156], ["O", 0.0221, 0.1147, 0.6468], ["Si", 0.5552, 0.5584, 0.2255], ["O", 0.4261, 0.5895, 0.2421], ["O", 0.4729, 0.0981, 0.9928], ["O", 0.787, 0.4706, 0.2653], ["Si", 0.6805, 0.6639, 0.0507], ["O", 0.6463, 0.6182, 0.3024], ["P", 0.7607, 0.2711, 0.0716], ["O", 0.1306, 0.0381, 0.1441], ["O", 0.6932, 0.159, 0.0666], ["P", 0.142, 0.6877, 0.8319], ["Si", 0.0468, 0.4604, 0.7927], ["Si", 0.3339, 0.8469, 0.4976], ["Si", 0.6252, 0.146, 0.5819], ["Si", 0.4991, 0.9195, 0.5653], ["P", 0.5336, 0.7556, 0.7377], ["O", 0.2335, 0.8968, 0.4291], ["O", 0.5838, 0.5871, 0.0987], ["Si", 0.7764, 0.6044, 0.2631], ["Si", 0.072, 0.3034, 0.2982], ["P", 0.0042, 0.6418, 0.3411], ["O", 0.1833, 0.1012, 0.4822], ["O", 0.6142, 0.2073, 0.8782], ["O", 0.2859, 0.5348, 0.6659], ["O", 0.7786, 0.2914, 0.4039], ["O", 0.0365, 0.5729, 0.4353], ["O", 0.7405, 0.13, 0.5116], ["O", 0.6741, 0.1968, 0.6933], ["O", 0.3401, 0.7591, 0.0828], ["O", 0.2767, 0.1132, 0.2694], ["O", 0.4511, 0.6554, 0.9214], ["O", 0.6468, 0.9928, 0.9397], ["O", 0.3331, 0.2456, 0.5117], ["O", 0.3429, 0.5238, 0.0425], ["Si", 0.1355, 0.9816, 0.4603], ["O", 0.2075, 0.7261, 0.7254], ["O", 0.164, 0.3004, 0.3913], ["O", 0.2848, 0.1525, 0.066], ["O", 0.5674, 0.8218, 0.6349], ["O", 0.0563, 0.7462, 0.3094], ["O", 0.6376, 0.7906, 0.0301], ["O", 0.371, 0.9195, 0.61], ["O", 0.0883, 0.7798, 0.8854], ["O", 0.0769, 0.9357, 0.5719], ["O", 0.1527, 0.8523, 0.0757], ["O", 0.6231, 0.6672, 0.756], ["O", 0.1663, 0.9951, 0.7442], ["O", 0.8633, 0.2513, 0.9928], ["O", 0.3675, 0.485, 0.8457], ["O", 0.0641, 0.5944, 0.7928], ["O", 0.0366, 0.1763, 0.2657], ["O", 0.9639, 0.2307, 0.7948], ["P", 0.2804, 0.8571, 0.0515], ["P", 0.4378, 0.2067, 0.4511], ["O", 0.2121, 0.5475, 0.2154], ["O", 0.1108, 0.015, 0.9483], ["O", 0.1282, 0.2738, 0.6013], ["O", 0.5326, 0.8381, 0.8352], ["P", 0.4713, 0.3292, 0.2375], ["O", 0.1773, 0.4219, 0.8092], ["P", 0.7448, 0.6824, 0.8175], ["P", 0.6529, 0.2881, 0.7851], ["Si", 0.3041, 0.6662, 0.6552], ["P", 0.0734, 0.9558, 0.0566], ["O", 0.4615, 0.8604, 0.4488], ["O", 0.9577, 0.9356, 0.0712], ["O", 0.9282, 0.14, 0.4322], ["O", 0.0024, 0.3993, 0.685], ["P", 0.0445, 0.9961, 0.6843], ["O", 0.3205, 0.9602, 0.1256], ["O", 0.6984, 0.3704, 0.0454], ["Si", 0.1993, 0.2307, 0.5001], ["Si", 0.2155, 0.9982, 0.8666], ["O", 0.7416, 0.8102, 0.8448]]}, "structure_after_r2scan": {"lattice_angstrom": [[11.997, -0.253, -0.497], [-0.253, 11.96, 0.258], [-0.497, 0.258, 12.612]], "sites_fractional": [["P", 0.8312, 0.2041, 0.4662], ["O", 0.4388, 0.6816, 0.7194], ["P", 0.3482, 0.5848, 0.9372], ["O", 0.0378, 0.9847, 0.3713], ["O", 0.8912, 0.6441, 0.3506], ["O", 0.3103, 0.7067, 0.5402], ["O", 0.5629, 0.4179, 0.2558], ["Si", 0.9023, 0.302, 0.8624], ["O", 0.9605, 0.3538, 0.3411], ["P", 0.2368, 0.0634, 0.1579], ["O", 0.439, 0.3082, 0.3732], ["O", 0.5439, 0.2365, 0.5332], ["O", 0.7768, 0.3291, 0.8111], ["O", 0.7414, 0.6281, 0.9491], ["Si", 0.6485, 0.8656, 0.9214], ["O", 0.8698, 0.0337, 0.2436], ["O", 0.2246, 0.6145, 0.8981], ["O", 0.3503, 0.3255, 0.7351], ["O", 0.3865, 0.2929, 0.9677], ["O", 0.8346, 0.2747, 0.174], ["O", 0.8929, 0.2677, 0.5552], ["O", 0.4963, 0.2218, 0.2033], ["O", 0.1079, 0.373, 0.2042], ["O", 0.7949, 0.6712, 0.1522], ["O", 0.9786, 0.4157, 0.8726], ["P", 0.1013, 0.504, 0.1689], ["O", 0.8518, 0.6552, 0.7833], ["O", 0.3022, 0.1172, 0.876], ["P", 0.3704, 0.1727, 0.9744], ["Si", 0.6104, 0.1208, 0.9622], ["O", 0.9537, 0.9317, 0.7402], ["O", 0.0199, 0.556, 0.2392], ["Si", 0.3382, 0.5164, 0.1713], ["O", 0.4215, 0.096, 0.4326], ["O", 0.2576, 0.9168, 0.942], ["O", 0.5792, 0.0215, 0.5953], ["Si", 0.8385, 0.35, 0.2794], ["Si", 0.0038, 0.2543, 0.6564], ["O", 0.3612, 0.384, 0.2027], ["O", 0.5869, 0.3715, 0.7243], ["O", 0.0775, 0.5175, 0.0547], ["P", 0.3021, 0.4261, 0.766], ["P", 0.9594, 0.0731, 0.3174], ["O", 0.0039, 0.1108, 0.6361], ["Si", 0.5681, 0.5535, 0.224], ["O", 0.4401, 0.5903, 0.2277], ["O", 0.4803, 0.1041, 0.9935], ["O", 0.7927, 0.4695, 0.251], ["Si", 0.694, 0.6671, 0.0598], ["O", 0.6633, 0.6146, 0.3023], ["P", 0.7807, 0.2779, 0.0552], ["O", 0.1066, 0.0642, 0.1201], ["O", 0.7018, 0.1678, 0.0531], ["P", 0.146, 0.6828, 0.8136], ["Si", 0.0549, 0.4541, 0.7764], ["Si", 0.3304, 0.8388, 0.5071], ["Si", 0.6314, 0.1456, 0.5824], ["Si", 0.5026, 0.9125, 0.5725], ["P", 0.5474, 0.7489, 0.7417], ["O", 0.2227, 0.8921, 0.4481], ["O", 0.6002, 0.5794, 0.1025], ["Si", 0.7924, 0.6046, 0.2674], ["Si", 0.074, 0.3023, 0.3091], ["P", 0.0281, 0.6442, 0.3447], ["O", 0.1829, 0.1005, 0.4943], ["O", 0.6101, 0.2083, 0.8615], ["O", 0.2904, 0.5215, 0.6719], ["O", 0.7735, 0.2778, 0.3753], ["O", 0.0775, 0.5808, 0.4375], ["O", 0.7335, 0.1313, 0.5064], ["O", 0.6874, 0.1905, 0.6927], ["O", 0.2551, 0.7441, 0.0722], ["O", 0.2594, 0.1043, 0.2637], ["O", 0.4325, 0.6756, 0.9392], ["O", 0.6454, 0.997, 0.9337], ["O", 0.3386, 0.2539, 0.5298], ["O", 0.3337, 0.5185, 0.0428], ["Si", 0.1304, 0.9784, 0.4735], ["O", 0.2266, 0.7208, 0.7243], ["O", 0.1669, 0.3028, 0.406], ["O", 0.295, 0.1321, 0.0679], ["O", 0.5776, 0.8137, 0.6397], ["O", 0.0677, 0.754, 0.3034], ["O", 0.6439, 0.7909, 0.0297], ["O", 0.3781, 0.905, 0.6181], ["O", 0.0938, 0.7754, 0.8569], ["O", 0.0696, 0.9327, 0.5789], ["O", 0.0897, 0.877, 0.045], ["O", 0.6393, 0.6656, 0.7735], ["O", 0.1596, 0.0085, 0.7443], ["O", 0.8791, 0.2511, 0.9839], ["O", 0.3744, 0.4927, 0.8567], ["O", 0.0687, 0.5897, 0.7617], ["O", 0.0367, 0.1727, 0.2802], ["O", 0.9597, 0.2241, 0.7812], ["P", 0.22, 0.8564, 0.048], ["P", 0.4309, 0.2123, 0.4631], ["O", 0.2219, 0.5477, 0.2141], ["O", 0.0935, 0.0527, 0.9275], ["O", 0.1325, 0.2675, 0.6102], ["O", 0.543, 0.8342, 0.8296], ["P", 0.4675, 0.3234, 0.2515], ["O", 0.1833, 0.4118, 0.8077], ["P", 0.7623, 0.6905, 0.8412], ["P", 0.6587, 0.2855, 0.7705], ["Si", 0.3127, 0.6548, 0.659], ["P", 0.0378, 0.9975, 0.0261], ["O", 0.4548, 0.8601, 0.459], ["O", 0.9179, 0.9989, 0.0235], ["O", 0.9122, 0.1236, 0.4241], ["O", 0.0038, 0.3949, 0.6718], ["P", 0.0359, 0.9935, 0.6804], ["O", 0.2695, 0.9389, 0.1401], ["O", 0.7237, 0.3806, 0.0243], ["Si", 0.2018, 0.2317, 0.5153], ["Si", 0.2022, 0.0202, 0.8673], ["O", 0.7543, 0.8195, 0.8621]]}, "run_times": ["r²SCAN and HSE06 on the channel's crystal in our DFT code (8 atoms): 44 s on 16 vCPUs (Intel Xeon).", "melt, quench and vibrations of the glass with PET-MAD, 6 runs (117 atoms): 1,514 to 3,008 s each on 4 vCPUs (AMD EPYC, Intel Xeon).", "r²SCAN relaxation of the glass in our DFT code, 6 runs (117 atoms): 183 to 1,057 s each on 16 vCPUs (AMD EPYC).", "levels of the glass in our DFT code, once with HSE06 and twice with dielectric-dependent PBE0, 6 runs (117 atoms): 254 to 480 s each on 16 vCPUs (AMD EPYC).", "melt and quench of the insulator on the channel with PET-MAD, 10 runs (247 atoms): 1,294 to 3,708 s each on 16 vCPUs (AMD EPYC).", "r²SCAN relaxation of the stack in our DFT code, 10 runs (247 atoms): 324 to 929 s each on 16 vCPUs (AMD EPYC, Intel Xeon)."]}